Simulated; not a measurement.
{"formula": "AgSnF5", "space_group": "C2/c", "property": "Bader charges", "method": {"name": "r²SCAN, with Bader's analysis of the density", "program": "our DFT code", "known_error": "In our tests on over 100 crystals, our DFT code's and VASP's mean charges of an element differed by 0.01 e in the median, and by about 0.3 e at most, in perchlorates, where our DFT code's match a calculation with all the electrons."}, "notes": ["A Bader charge is not an oxidation state: in a salt it's usually smaller, and in an alloy it also counts how the atoms share the space.", "Our own script averages the atoms' charges, and gives any maximum of the density on a bond between two like atoms of a non-metal or metalloid to those atoms.", "The values leave out spin–orbit coupling.", "The remaining notes are on the crystal's structure and ground state.", "r²SCAN puts Cu's and Ag's filled d levels too high, so such a compound's gap is typically 1 to 2 eV too narrow, and can close."], "caution": "The crystal's structure or ground state is in some doubt; see the notes after the results.", "structure": {"cell": {"a": 9.196, "b": 6.722, "c": 8.168, "beta": 113.82}, "sites": [["Ag", "4e", 0, 0.5148, 0.25], ["Sn", "4a", 0, 0, 0], ["F", "4e", 0, 0.9694, 0.25], ["F", "8f", 0.0455, 0.2842, 0.503], ["F", "8f", 0.2248, 0.0607, 0.1089]], "relaxed_in": "r²SCAN", "starting_structure": "a calculated one from the Open Quantum Materials Database"}, "values": {"mean_charges_e": {"Ag": 0.86, "Sn": 2.84, "F": -0.74}, "mean_basin_volumes_Å3": {"Ag": 20.6, "Sn": 9.4, "F": 16.3}}, "ground_state": {"method": "r²SCAN", "program": "our DFT code", "energy_above_hull_meV_per_atom": 2, "magnetic_order": "none"}, "notes_on_the_results": {"notes": ["The basins leave out 3% of the cell, where the density is under 0.001 electrons per bohr³.", "The remaining notes are on the crystal's structure and ground state.", "The crystal's relaxation moved far from the starting structure."]}, "run_times": {"this_property": ["Our DFT code, r²SCAN single point with Bader charges (14 atoms, 180 k-points): 27 s on 4 vCPUs (AMD EPYC)."]}}